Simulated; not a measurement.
{"what": "The passage of one Al atom through monolayer h-BN with a four-atom hole (one N and its three neighbours).", "series": ["Metals through monolayer h-BN with a four-atom hole (one N and its three neighbours) (the metal changes)", "Al through openings in monolayer h-BN (the opening changes)"], "method": "Plane-wave PAW DFT in our DFT code, with a smooth cutoff about 510 eV, Gaussian smearing of 0.01 eV, a dipole correction and a search for lower electronic states at each minimum and top. Structures, and every value that names no other method, are from r²SCAN+rVV10 on Γ alone, at its own lattice constant. The values of HSE06+rVV10, rev-vdW-DF2, RPBE are single points at those structures, and not their own minima or saddles. HSE06's rVV10 has our DFT code's own fitted damping. RPBE has no dispersion. The periodic cell is neutral, with one guest, and the sheet free-standing, with no substrate, metal film or field. Energies are static, with no zero-point or thermal terms, and with collinear spin and no spin–orbit coupling.", "search": "The learned potential PET-MAD-S 1.6 proposed the structures: it dropped the atom on up to ten spots of each face (or of one, where they're alike) and put it at 16 random places in the sheet, all within 3.1 Å of the defect's middle, and relaxed 1 way through, of which 1 had its minima relaxed in DFT. The minima and tops given here were then relaxed in r²SCAN+rVV10, with every atom free and the cell fixed, the tops by a climbing elastic band. The atom was also dropped into the widest channel in r²SCAN+rVV10 itself. The path is the lowest over all those hops, which may be joined through copies by symmetry. Hops that looked far lower than the highest weren't climbed. No path was tried on which the atom stays behind in place of one of the sheet's, so a lower route may exist.", "lab_check": "The barriers are unchecked, as we found no measured one for a metal's passage through a known opening. Against related measurements, mostly on supported sheets or bulk crystals, r²SCAN+rVV10 missed two of our marks. Taking a top under the free atom's energy plus 0.3 eV as passable, it gave 4 of 5 reported outcomes (3 of them inferred with DFT's help), but not the only one that was blocked, Au at bilayer silica. For K on graphene it gave a binding 46% (0.46 eV) stronger, and a height just over 7% lower, than those on graphite, against marks of 25% and 7%. It met our marks on 6 bond lengths in graphene's holes (1.2% off on average; 4 are EXAFS fits of N-doped carbon powders) and on adatoms' sites and magnetism (5 of 6 right, but not Co's site).", "known_errors": "The search can miss a lower path or minimum. A second one, with other random starts and twice the effort, moved 5 of 58 random cases' barriers by over 0.1 eV: one down by 0.4 eV (53%), and four up by 8 to 14%. Another learned potential led DFT to a barrier over 0.1 eV lower in 2 of 27 (by 4 to 5%), and to such a deeper minimum in 1 of 28 (by 7% of its binding). Cells about twice as large moved 10 barriers by 0.05 eV on average (1.5% of their mean, but 45% of the smallest), and their binding energies by up to 7%, though the cases that depend most on the k-mesh weren't among them. In 4 cases VASP, on the same structures, differed by up to 0.02 eV in the barrier (at most 8%) and up to 0.13 eV in the binding energy (29% of that one).", "definitions": "A minimum counts if the guest has pulled none of the sheet's atoms from its place and lies within 3.9 Å of the defect's axis, or else only where no other was found. A landing is the lowest such one that an atom dropped from that side relaxed into, which can lie within the sheet, or at which the proposed paths stopped at over 0.5 Å from the middle on that side, if the way from there has the same top. A barrier is the path's top over that landing, so it leaves out the energy to get away again afterwards. The binding energy is the free atom's and the empty sheet's, less that of the deepest minimum that counts, which needn't lie on the path. A height is over the sheet's middle plane, as that lies about the atom. The solid metal is fcc Al.", "empty_sheet": {"cell": "B33N35", "unstrained_lattice_constant_A": 2.499, "faces_are_alike": true, "widest_straight_channel_radius_to_the_nuclei_A": 2.3, "buckling_A": 0.0, "cell_moment_muB": {"r²SCAN+rVV10": 0.0, "HSE06+rVV10": 0.0, "rev-vdW-DF2": 0.0, "RPBE": 0.0}, "highest_filled_and_lowest_empty_level_from_the_upper_vacuum_eV": {"r²SCAN+rVV10": [-5.93, -3.62], "HSE06+rVV10": [-6.51, -3.04]}, "about": "This is the lowest form that was found from starts near the plain cut. One whose atoms have hopped to other sites could be lower.", "largest_move_as_the_opening_relaxed_A": 0.48}, "free_atom_moment_muB": {"r²SCAN+rVV10": 1.0, "HSE06+rVV10": 1.0, "rev-vdW-DF2": 1.0, "RPBE": 1.0}, "outcome": "From above the atom relaxes as far as it does from below, so no barrier was found on the way in. What holds it back is the depth of its minimum. In r²SCAN+rVV10 the opening holds the atom 8.7 eV more tightly than the perfect sheet does, so getting away costs more than passing.", "energies": {"barrier_from_above_eV": {"r²SCAN+rVV10": 0.0}, "binding_energy_eV": {"r²SCAN+rVV10": 9.0, "HSE06+rVV10": 8.86, "rev-vdW-DF2": 7.48, "RPBE": 6.81}, "deepest_minimum_over_the_solid_metal_eV": {"r²SCAN+rVV10": -5.27}, "deepest_minimum_over_an_adatom_on_the_perfect_sheet_eV": {"r²SCAN+rVV10": -8.7, "HSE06+rVV10": -8.54, "rev-vdW-DF2": -7.16, "RPBE": -6.85}}, "agreement": {"binding_energy": "The 4 functionals span 2.19 eV (24% of r²SCAN+rVV10's value), and agree on the sign."}, "landing_from_above": {"height_A": -0.02, "nearest_neighbours_A": {"N": [1.75, 1.9, 2.07], "B": [2.24]}, "guest_hirshfeld_moment_muB": 0.0, "guest_bader_charge_e": 2.39, "largest_move_of_a_sheet_atom_A": 1.04, "cell_moment_muB": {"r²SCAN+rVV10": 1.0, "HSE06+rVV10": 1.0, "rev-vdW-DF2": 1.0, "RPBE": 1.0}, "highest_filled_and_lowest_empty_level_from_the_upper_vacuum_eV": {"r²SCAN+rVV10": [-6.05, -4.95], "HSE06+rVV10": [-6.6, -4.6]}}, "structures": {"about": "Cartesian positions in Å, from r²SCAN+rVV10, of the guest and of 24 of the sheet's atoms about its way.", "cell": [[14.996, 0.0, 0.0], [-7.498, 12.987, 0.0], [0.0, 0.0, 14.0]], "empty": ["B -2.51 2.80 0.00", "N -1.40 1.83 0.00", "B 1.17 -3.57 0.00", "N 2.45 -4.28 0.00", "N 0.89 -2.13 0.00", "N 2.29 0.29 0.00", "B 0.00 2.41 0.00", "N 1.40 1.83 0.00", "N 0.00 4.07 0.00", "B 2.09 -1.20 0.00", "N 3.52 -2.03 0.00", "B 3.68 0.77 0.00", "B 2.51 2.80 0.00", "N -4.93 0.02 0.00", "B -3.66 -3.52 0.00", "N -2.45 -4.28 0.00", "N -3.52 -2.03 0.00", "B -3.68 0.77 0.00", "N -2.29 0.29 0.00", "N -3.78 2.18 0.00", "B -1.17 -3.57 0.00", "N 0.00 -4.37 0.00", "B -2.09 -1.20 0.00", "N -0.89 -2.12 0.00"], "landing_from_above": ["Al -0.45 -1.01 0.17", "B -2.48 2.88 -0.31", "N -1.22 2.31 -0.62", "B 1.17 -3.49 0.06", "N 2.43 -4.25 -0.07", "N 1.15 -2.00 -0.10", "N 2.61 0.03 -0.50", "B 0.03 2.84 -0.26", "N 1.28 2.20 0.04", "N 0.01 4.32 -0.16", "B 2.43 -1.37 -0.26", "N 3.71 -2.11 -0.23", "B 3.79 0.77 -0.25", "B 2.54 2.87 -0.03", "N -4.91 -0.03 0.05", "B -3.81 -3.67 0.38", "N -2.55 -4.39 0.44", "N -3.84 -2.23 0.40", "B -3.58 0.64 0.01", "N -2.34 -0.16 0.16", "N -3.68 2.11 -0.12", "B -1.31 -3.66 0.57", "N -0.03 -4.29 0.29", "B -2.60 -1.55 0.53", "N -1.42 -2.28 0.88"]}, "run_times": ["relaxation with r²SCAN+rVV10 in our DFT code (2 atoms): 4 s on 8 vCPUs (AMD EPYC).", "starting structures, relaxed by the learned potential PET-MAD-S 1.6 (68 atoms): 63 s on 4 vCPUs (AMD EPYC).", "r²SCAN+rVV10 relaxations in our DFT code, with searches for lower electronic states, 22 runs (68 to 69 atoms): 26 to 361 s each on 16 vCPUs (AMD EPYC).", "a search for resting places and paths, by the learned potential PET-MAD-S 1.6 (69 atoms): 327 s on 8 vCPUs (AMD EPYC).", "single points in our DFT code, with searches for lower electronic states, by r²SCAN+rVV10, rev-vdW-DF2, RPBE, 3 runs (1 to 69 atoms): 54 to 500 s each on 16 vCPUs (AMD EPYC, Intel Xeon).", "HSE06+rVV10 single point in our DFT code, started from r²SCAN+rVV10's, with searches for lower electronic states, 3 runs (1 to 69 atoms): 16 to 45 s each on one H200.", "r²SCAN+rVV10 relaxation of the solid metal in our DFT code (1 atoms): 8 s on 8 vCPUs (AMD EPYC)."]}